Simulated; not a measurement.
{"formula": "CaRh2Sn2", "space_group": "I4/mmm", "property": "Mössbauer parameters", "of": {"nucleus": "119Sn"}, "method": {"name": "r²SCAN", "program": "dft", "known_error": "In our tests its isomer shifts missed 27 measured ones by 0.12 mm/s on average, and its splittings were typically a quarter off, and too large for tin(II)."}, "notes": ["The parameters are for atoms at rest. Velocities are for the γ ray of 23.87 keV. The splitting has the sign of eQVzz, for the excited level's tabulated quadrupole moment Q of −132 mb (Stone, IAEA, INDC(NDS)-0833, 2021).", "The isomer shift is against CaSnO₃ or SnO₂, from the density at the nucleus by a straight line that is fitted to the measured shifts of 27 sites. How well it ranks similar crystals hasn't been tested.", "Spin–orbit coupling is left out, which can move the gradients at and beside Sn. In our tests it moved some heavy elements' by next to nothing, and Bi's in Bi₂Se₃ by over half."], "caution": "The crystal's structure or ground state is in some doubt; see the notes after the results.", "values": {"sites": {"Sn": {"isomer_shift_mm_per_s": 1.76, "quadrupole_splitting_mm_per_s": -0.57, "Vzz_1e21_V_per_m2": 6.84, "asymmetry": 0, "Vzz_axis": "along c"}}}, "structure": {"cell": {"a": 4.369, "c": 11.359}, "sites": [["Ca", "2a", 0, 0, 0], ["Rh", "4d", 0, 0.5, 0.25], ["Sn", "4e", 0, 0, 0.3717]], "relaxed_in": "r²SCAN", "starting_structure": "a calculated one from the Open Quantum Materials Database"}, "ground_state": {"method": "r²SCAN", "program": "dft", "energy_above_hull_meV_per_atom": 21, "magnetic_order": "none"}, "notes_on_the_results": {"notes": ["By Löwdin's projections, Sn's valence shell holds 1.38 s and 2.87 p electrons, of which the p orbital along the axis of Vzz holds 0.89 electrons, and the two across it 0.99 each on average. These counts move charge from anions to cations, so they compare only between sites with like neighbours, and to about 0.03 electron. In our tests an imbalance of under 0.2 electron followed the gradient poorly. In a few test crystals an s electron was worth about +3.6 mm/s of shift, and a p electron −0.4.", "The remaining notes are on the crystal's structure and ground state.", "The crystal lies 21 meV per atom above another structure of this formula, one from Alexandria in space group P4/nmm."]}, "run_times": {"this_property": ["r²SCAN single point with electric field gradients (5 atoms, 4,000 k-points): 11 s on 16 vCPUs (AMD EPYC).", "r²SCAN single point with electric field gradients (5 atoms, 1,728 k-points): 14 s on 4 vCPUs (AMD EPYC).", "r²SCAN single point (5 atoms, 864 k-points): 13 s on 4 vCPUs (AMD EPYC).", "Together these used 4.7 vCPU-minutes."]}}